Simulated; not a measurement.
{"material": "amorphous Sb₁₁Ge₁₀Se₆₇Te₁₂", "nominal_atomic_percent": {"Ge": 10.0, "Sb": 11.0, "Se": 67.0, "Te": 12.0}, "how_its_cells_were_made": "A learned potential (a NEP) cooled 6 melts of about 100 atoms (starting temperature 1200 K) at 0.7 K/ps, under 0.3 GPa, and another, PET-MAD, annealed them. VASP, in r²SCAN+rVV10 without spin, then relaxed each glass's atoms and volume at 0 K. The melts were cooled under a load, which was chosen to bring six trial glasses near their measured densities. So fast a quench leaves more disorder than a real glass has, and the composition may really crystallise or unmix.", "cells": 6, "density": {"method": "The volume that VASP's r²SCAN+rVV10 gave after the learned potential's quench.", "known_error": "It was about 4% under the measured density in 32 chalcogenide glasses and films.", "g_per_cm3": 4.73}, "thermal_conductivity": {"method": "Calculated by the harmonic theory of Allen and Feldman, in r²SCAN+rVV10 without spin, by our plane-wave PAW DFT code. That relaxed each cell's atoms again at its volume, to 0.003 eV/Å, and found its force constants by perturbation theory, at 300 eV and Γ. They were interpolated to 4×4×4 wavevectors, with the long-ranged forces of the Born charges. Those forces are left out in cell 1, where the filled and empty levels at that k-point, which may be a defect's, lie within 0.5 eV, and the levels there are smeared by 0.05 eV. A mode's diffusivity sums its couplings to the others by the heat flux, and we gave that sum's delta function a Gaussian's standard deviation of 0.33 to 0.35 meV, which is four spacings of the lower half of the modes. The modes have Bose–Einstein statistics, and the structure is frozen at every temperature. Anharmonicity, the long free paths of sound waves, any electrons' heat and a film's interfaces are left out.", "known_error": "It usually reads low, and it failed its check on changes. For about 35 chalcogenide glasses and films at room temperature, it gave a median of about 0.75 of the measured value, and 0.6 to 1.15 for eight in ten. Most bulk selenides read about 0.7, as did Ge₂Sb₂Te₅, the best-measured film, while one laboratory's films and two Te-rich glasses mostly read high. It followed the changes among bulk Ge–Ga–Se glasses, but among like tellurides it did worse than assuming none. Other temperatures are unchecked, and many such glasses soften or crystallise below 600 K.", "numerical_tests": "In tests on about ten chalcogenide cells, another k-point moved the value at 300 K by up to 4%, and the recommended 500 eV by about 1% at most. Leaving out the Born charges' forces lowered it by 2 to 6%. VASP's force constants, with our own sum, gave 7% more in one cell. Twice the atoms moved GeSe₂'s by −1 ± 3%.", "cautions": ["Some of these results are doubtful; see the notes after them."], "at_300_k_w_per_m_k": 0.138, "its_standard_error_over_the_cells": 0.002, "by_cell_at_300_k_w_per_m_k": {"1": 0.132, "2": 0.138, "3": 0.132, "4": 0.146, "5": 0.14, "6": 0.143}, "thermal_diffusivity_at_300_k_mm2_per_s": 0.109, "by_temperature_w_per_m_k": {"100 K": 0.128, "150 K": 0.134, "200 K": 0.137, "250 K": 0.138, "300 K": 0.138, "400 K": 0.139, "500 K": 0.139, "600 K": 0.14}, "notes_on_the_results": {"cautions": ["In cells 1 and 2, some interpolated modes away from Γ are imaginary, and are left out."]}}, "minimum_thermal_conductivity": {"method": "Cahill and Pohl's formula, for comparison, with the speeds of sound from Voigt's averages of VASP's r²SCAN+rVV10 elastic constants. For those a learned potential proposed how the ions follow a strain.", "known_error": "It reads high. For about 35 chalcogenides, the value at 300 K was a median 1.3 times the measured one, and 1.1 to 2.1 for eight in ten. Such cells' Young's moduli average about 14% under the measured ones, so the speeds are probably a little low.", "longitudinal_and_transverse_speeds_km_per_s": [2.12, 1.14], "at_300_k_w_per_m_k": 0.24, "at_high_temperature_w_per_m_k": 0.25}, "thermodynamics": {"method": "Our harmonic sums over the same r²SCAN+rVV10 modes of our DFT code, at constant volume.", "known_error": "They weren't checked against measurements. They leave out anharmonicity, expansion, the glass transition and the configurational entropy.", "heat_capacity_j_per_g_k": {"100 K": 0.206, "150 K": 0.24, "200 K": 0.255, "250 K": 0.264, "300 K": 0.269, "400 K": 0.274, "500 K": 0.276, "600 K": 0.277}, "vibrational_entropy_at_300_k_j_per_k_and_mole_of_atoms": 44.1, "zero_point_energy_mev_per_atom": 23.9}, "vibrations": {"method": "Our sums over the same harmonic r²SCAN+rVV10 modes and Allen–Feldman diffusivities of our DFT code, with the cells pooled. A participation ratio is 1 where all atoms share a mode's energy equally.", "known_error": "They weren't checked against measurements. In four cells of various glasses, VASP's wavenumbers agreed within about 5 cm⁻¹ (root mean square). So small a cell describes the lowest band poorly, and overstates a localised mode's participation ratio.", "columns": ["per cent of the modes", "their mean diffusivity in mm²/s", "per cent of the conductivity at 300 K", "their mean participation ratio at Γ", "per cent of the infrared intensity at Γ, by the Born charges of cells 2, 3, 4, 5 and 6"], "by_wavenumber_per_cm": {"0 to 20": [3.5, 0.434, 14.5, 0.41, 0.4], "20 to 40": [10.4, 0.266, 26.4, 0.47, 2.1], "40 to 60": [12.2, 0.185, 21.5, 0.47, 3.8], "60 to 80": [11.7, 0.134, 14.8, 0.43, 5.5], "80 to 100": [10.9, 0.097, 10.0, 0.4, 6.2], "100 to 120": [8.4, 0.064, 5.0, 0.3, 5.6], "120 to 140": [4.2, 0.03, 1.2, 0.17, 4.6], "140 to 160": [2.1, 0.017, 0.3, 0.08, 4.6], "160 to 180": [3.6, 0.027, 0.9, 0.09, 12.1], "180 to 200": [7.5, 0.033, 2.2, 0.16, 16.0], "200 to 220": [7.4, 0.024, 1.6, 0.14, 8.5], "220 to 240": [4.5, 0.01, 0.4, 0.07, 4.2], "240 to 260": [4.2, 0.009, 0.3, 0.06, 6.7], "260 to 280": [4.3, 0.011, 0.4, 0.06, 9.9], "280 to 300": [4.0, 0.013, 0.4, 0.07, 7.2], "300 to 320": [1.1, 0.005, 0.0, 0.04, 2.5]}}, "dielectric_response": {"method": "Perturbation theory in r²SCAN+rVV10 by our DFT code, on one shifted k-point, with the ions' part from the harmonic modes at Γ. One soft mode can dominate that part in a cell, so these are medians over cells 2, 3, 4, 5 and 6.", "known_error": "These weren't checked against measurements, and defect levels in a quenched cell's gap can inflate them. In 99 chalcogenide cells the electronic constant was a median 6% above that of a method in VASP, and the static one 9%. In cell 5, the program warned that the k-points may be too few for this response.", "electronic_dielectric_constant": 9.07, "static_dielectric_constant": 16.8, "mean_born_charges_e": {"Ge": 2.49, "Sb": 2.92, "Se": -1.08, "Te": 1.1}}, "run_times": ["r²SCAN+rVV10 relaxation, perturbation theory and Allen–Feldman sums in our DFT code (97 atoms): 993 s on 16 vCPUs (AMD EPYC).", "r²SCAN+rVV10 relaxation, perturbation theory with a field and Allen–Feldman sums in our DFT code, 5 runs (98 to 102 atoms): 1,185 to 3,388 s each on 16 vCPUs (AMD EPYC)."]}